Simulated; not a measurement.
{"material": "Mo(110) on C-ended MoC(0001) (tungsten carbide structure)", "family": "metal films on conducting carbides and nitrides", "design": {"metal": "Mo(110)", "substrate": "MoC(0001):C"}, "interface": "Mo(110) on C-ended MoC(0001) (tungsten carbide structure)", "metal_structure": "bcc", "model": "A clean film on a clean face, at 0 K. It is strained to a common cell with at least six of its atoms to a layer, and never to a smaller one or a multiple of that, even where the two lattices match, so it usually meets the face at many different sites. The work of adhesion is the work to part them, or twice the metal's surface energy if that is less. The contact angle follows from it by the Young–Dupré equation.", "method": "r²SCAN+rVV10 with PAW at 450 eV, in the DFT code. The learned potential PET-MAD searched for the face's reconstruction and the film's placing, and DFT relaxed the lowest that it found, with the ceramic's lower half held and the film's outer layers rigid. There is no dipole correction. Each material's crystal and surface energy, and an insulator's band edges, were calculated once beforehand, and aren't among this design's timed runs.", "check_against_measurements": {"summary": "The work of adhesion was compared with published wetting, mostly read at second hand (Samsonov 1980, Xiao 1996, Nicholas 1998, Frage 2002, and others). Nearly all is of liquid drops, whose works were divided by 0.78, the median ratio of the liquids' measured tensions to the calculated surface energies. Only six pairs on these crystals were scored, too few for a verdict. Changes between Ag, Cu, Co and Ni on TiN were 0.89 J/m² off, against 1.68 for predicting none. The one change of substrate was 2.7 J/m² off, against a single doubtful angle for Co on ZrN, so the least change is supported only for a change of metal. On TiN and TiC, Ag, Cu, Co and Sn came out 0.5 to 1.2 J/m² too high. Pairs that reacted in the laboratory or were disputed were left out, though some are allowed here, such as Co on TiC. The angle was not scored, and the height is unchecked. Those six are all on the rock salt structure. Two that were found later, Cu on Mo₂C and Ag on Ti₂SnC, were missed by 0.1 and 0.2 J/m². The second was calculated to wet fully, so its value is just twice silver's surface energy. The other structures are unchecked, as are films of Sb, Bi and compounds.", "properties": {"work of adhesion": {"bar": "missed, with an error in a change of 1.30 J/m² where at most 0.45 was allowed, on 4 independent changes where 8 were needed", "least_change_taken_as_resolved": "1.5 J/m²"}}}, "warnings": ["This face's ending names its highest atoms, or an ionic crystal's highest cation, which needn't make up its whole outer plane."], "work_of_adhesion_J_per_m2": 6.74, "work_to_part_J_per_m2": 8.34, "work_to_part_before_sides_relax_J_per_m2": 10.14, "work_to_part_by_PET_MAD_J_per_m2": 8.23, "given_back_as_sides_relax_J_per_m2": {"film": 0.27, "ceramic": 1.53}, "contact_angle_degrees": 0, "metal_surface_energy_J_per_m2": 3.37, "ceramic_surface_energy_mean_of_both_faces_J_per_m2": 5.04, "first_layer_above_highest_ceramic_atom_angstrom": 1.39, "first_layer_to_nearest_ceramic_atom": {"Mo–Mo": {"least_angstrom": 2.82, "mean_angstrom": 2.95, "film_atoms": 14, "film_atoms_near_the_least": 14, "near_means_within_angstrom": 0.35}, "Mo–C": {"least_angstrom": 2.0, "mean_angstrom": 2.09, "film_atoms": 14, "film_atoms_near_the_least": 14, "near_means_within_angstrom": 0.35}}, "in_the_top_angstrom_of_a_cell_of_the_bare_face": "1 C", "area_angstrom2": 95.1, "film_principal_strains": [0.0004, -0.0286], "angle_as_laid_between_film_shortest_in_plane_bond_and_face_shortest_repeat_degrees": 0.0, "k_mesh": [4, 2, 1], "crystals": ["MoC is indexed in P-6m2, with a = 2.906 Å, c = 2.815 Å, as DFT relaxed it. It started from the Materials Project's entry mp-2305, which PET-MAD relaxed first."], "structure_relaxed_by_PET_MAD": {"cell_angstrom": [[-1.453, 7.55, 0.0], [-11.624, -5.033, 0.0], [0.0, 0.0, 26.229]], "elements": ["Mo", "Mo", "Mo", "Mo", "Mo", "Mo", "Mo", "Mo", "Mo", "Mo", "Mo", "Mo", "Mo", "C", "C", "C", "C", "C", "C", "C", "C", "C", "C", "C", "C", "C", "Mo", "Mo", "Mo", "Mo", "Mo", "Mo", "Mo", "Mo", "Mo", "Mo", "Mo", "Mo", "Mo", "C", "C", "C", "C", "C", "C", "C", "C", "C", "C", "C", "C", "C", "Mo", "Mo", "Mo", "Mo", "Mo", "Mo", "Mo", "Mo", "Mo", "Mo", "Mo", "Mo", "Mo", "C", "C", "C", "C", "C", "C", "C", "C", "C", "C", "C", "C", "C", "Mo", "Mo", "Mo", "Mo", "Mo", "Mo", "Mo", "Mo", "Mo", "Mo", "Mo", "Mo", "Mo", "Mo", "Mo", "Mo", "Mo", "Mo", "Mo", "Mo", "Mo", "Mo", "Mo", "Mo", "Mo", "Mo", "Mo", "Mo", "Mo", "Mo", "Mo", "Mo", "Mo", "Mo", "Mo", "Mo", "Mo", "Mo", "Mo", "Mo", "Mo", "Mo", "Mo", "Mo", "Mo", "Mo", "Mo", "Mo", "Mo", "Mo", "Mo", "Mo", "Mo", "Mo", "Mo", "Mo"], "positions_angstrom": [[-10.171, -2.516, 5.5], [-11.624, 0.0, 5.5], [-7.265, -2.516, 5.5], [-8.718, 0.0, 5.5], [-10.171, 2.517, 5.5], [-5.812, 0.0, 5.5], [-7.265, 2.517, 5.5], [-2.906, 0.0, 5.5], [-4.359, 2.517, 5.5], [-5.812, 5.034, 5.5], [-11.624, -5.033, 5.5], [-1.453, 2.517, 5.5], [-2.906, 5.034, 5.5], [-10.171, -0.839, 6.826], [-11.624, 1.678, 6.826], [-7.265, -0.839, 6.826], [-8.718, 1.678, 6.826], [-8.718, -3.356, 6.826], [-5.812, 1.678, 6.826], [-7.265, 4.194, 6.826], [-2.906, 1.678, 6.826], [-4.359, 4.194, 6.826], [-4.359, -0.839, 6.826], [-11.624, -3.356, 6.826], [-1.453, 4.194, 6.826], [-2.906, 6.711, 6.826], [-10.171, -2.517, 8.279], [-11.624, -0.0, 8.279], [-7.265, -2.517, 8.279], [-8.718, -0.0, 8.279], [-10.171, 2.517, 8.279], [-5.812, -0.0, 8.279], [-7.265, 2.517, 8.279], [-2.906, -0.0, 8.279], [-4.359, 2.517, 8.279], [-5.812, 5.033, 8.279], [0.0, 0.0, 8.279], [-1.453, 2.517, 8.279], [-2.906, 5.033, 8.279], [-10.16, -0.851, 9.669], [-11.61, 1.658, 9.658], [-7.262, -0.822, 9.714], [-8.711, 1.689, 9.693], [-8.709, -3.352, 9.682], [-5.821, 1.688, 9.737], [-7.268, 4.209, 9.729], [-2.918, 1.688, 9.68], [-4.372, 4.203, 9.706], [-4.376, -0.833, 9.717], [-11.613, -3.37, 9.659], [-1.45, 4.183, 9.664], [-2.909, 6.707, 9.66], [-10.177, -2.549, 11.089], [-11.613, -0.043, 11.079], [-7.304, -2.488, 11.128], [-8.754, 0.009, 11.107], [-10.194, 2.505, 11.091], [-5.836, 0.043, 11.182], [-7.299, 2.554, 11.15], [-2.891, 0.019, 11.125], [-4.36, 2.55, 11.169], [-5.821, 5.072, 11.183], [-1.419, 7.514, 11.063], [-1.416, 2.49, 11.084], [-2.873, 5.029, 11.115], [-10.211, -0.928, 12.465], [-11.611, 1.56, 12.454], [-7.379, -0.782, 12.528], [-8.827, 1.688, 12.482], [-8.795, -3.399, 12.472], [-5.86, 1.777, 12.587], [-7.362, 4.274, 12.567], [-2.789, 1.751, 12.379], [-4.248, 4.314, 12.459], [-4.299, -0.734, 12.505], [-11.566, -3.483, 12.445], [-1.36, 4.134, 12.394], [-2.79, 6.754, 12.339], [-2.669, 4.104, 14.016], [-1.331, 1.903, 13.989], [-1.413, 7.203, 13.911], [-5.272, 3.442, 13.959], [-3.96, 1.077, 13.854], [-4.037, 6.292, 13.849], [-7.727, 2.734, 14.01], [-6.465, 0.431, 14.115], [-5.147, -1.817, 14.059], [-10.319, 2.455, 13.908], [-8.958, 0.018, 13.92], [-7.602, -2.418, 13.954], [-0.028, 4.812, 13.902], [-10.257, -2.65, 13.907], [-2.047, 5.508, 16.174], [-0.677, 3.185, 16.225], [0.667, 0.856, 16.234], [-4.627, 4.905, 16.268], [-3.301, 2.582, 16.226], [-1.952, 0.269, 16.164], [-7.205, 4.329, 16.296], [-5.845, 2.0, 16.302], [-4.487, -0.328, 16.284], [-9.811, 3.841, 16.247], [-8.471, 1.479, 16.283], [-7.118, -0.883, 16.308], [-11.066, 1.028, 16.233], [-9.714, -1.337, 16.24], [-2.652, 4.028, 18.506], [-1.302, 1.691, 18.506], [-1.406, 6.904, 18.506], [-5.246, 3.488, 18.506], [-3.897, 1.152, 18.506], [-4.001, 6.365, 18.506], [-7.841, 2.949, 18.506], [-6.492, 0.612, 18.506], [-5.142, -1.725, 18.506], [-10.436, 2.41, 18.506], [-9.086, 0.073, 18.506], [-7.737, -2.264, 18.506], [-0.057, 4.567, 18.506], [-10.332, -2.803, 18.506], [-2.029, 5.466, 20.729], [-0.68, 3.129, 20.729], [0.669, 0.792, 20.729], [-4.624, 4.926, 20.729], [-3.274, 2.59, 20.729], [-1.925, 0.253, 20.729], [-7.218, 4.387, 20.729], [-5.869, 2.05, 20.729], [-4.52, -0.287, 20.729], [-9.813, 3.848, 20.729], [-8.464, 1.511, 20.729], [-7.114, -0.826, 20.729], [-11.058, 0.972, 20.729], [-9.709, -1.365, 20.729]]}, "structure_relaxed_by_DFT": {"cell_angstrom": [[-1.453, 7.55, 0.0], [-11.624, -5.033, 0.0], [0.0, 0.0, 26.229]], "elements": ["Mo", "Mo", "Mo", "Mo", "Mo", "Mo", "Mo", "Mo", "Mo", "Mo", "Mo", "Mo", "Mo", "C", "C", "C", "C", "C", "C", "C", "C", "C", "C", "C", "C", "C", "Mo", "Mo", "Mo", "Mo", "Mo", "Mo", "Mo", "Mo", "Mo", "Mo", "Mo", "Mo", "Mo", "C", "C", "C", "C", "C", "C", "C", "C", "C", "C", "C", "C", "C", "Mo", "Mo", "Mo", "Mo", "Mo", "Mo", "Mo", "Mo", "Mo", "Mo", "Mo", "Mo", "Mo", "C", "C", "C", "C", "C", "C", "C", "C", "C", "C", "C", "C", "C", "Mo", "Mo", "Mo", "Mo", "Mo", "Mo", "Mo", "Mo", "Mo", "Mo", "Mo", "Mo", "Mo", "Mo", "Mo", "Mo", "Mo", "Mo", "Mo", "Mo", "Mo", "Mo", "Mo", "Mo", "Mo", "Mo", "Mo", "Mo", "Mo", "Mo", "Mo", "Mo", "Mo", "Mo", "Mo", "Mo", "Mo", "Mo", "Mo", "Mo", "Mo", "Mo", "Mo", "Mo", "Mo", "Mo", "Mo", "Mo", "Mo", "Mo", "Mo", "Mo", "Mo", "Mo", "Mo", "Mo"], "positions_angstrom": [[-10.171, -2.516, 5.5], [-11.624, 0.0, 5.5], [-7.265, -2.516, 5.5], [-8.718, 0.0, 5.5], [-10.171, 2.517, 5.5], [-5.812, 0.0, 5.5], [-7.265, 2.517, 5.5], [-2.906, 0.0, 5.5], [-4.359, 2.517, 5.5], [-5.812, 5.034, 5.5], [-11.624, -5.033, 5.5], [-1.453, 2.517, 5.5], [-2.906, 5.034, 5.5], [-10.171, -0.839, 6.826], [-11.624, 1.678, 6.826], [-7.265, -0.839, 6.826], [-8.718, 1.678, 6.826], [-8.718, -3.356, 6.826], [-5.812, 1.678, 6.826], [-7.265, 4.194, 6.826], [-2.906, 1.678, 6.826], [-4.359, 4.194, 6.826], [-4.359, -0.839, 6.826], [-11.624, -3.356, 6.826], [-1.453, 4.194, 6.826], [-2.906, 6.711, 6.826], [-10.171, -2.517, 8.279], [-11.624, 0.0, 8.279], [-7.265, -2.517, 8.279], [-8.718, 0.0, 8.279], [-10.171, 2.517, 8.279], [-5.812, 0.0, 8.279], [-7.265, 2.517, 8.279], [-2.906, 0.0, 8.279], [-4.359, 2.517, 8.279], [-5.812, 5.033, 8.279], [0.0, 0.0, 8.279], [-1.453, 2.517, 8.279], [-2.906, 5.033, 8.279], [-10.161, -0.851, 9.657], [-11.613, 1.662, 9.647], [-7.264, -0.832, 9.696], [-8.715, 1.682, 9.683], [-8.712, -3.356, 9.672], [-5.822, 1.678, 9.703], [-7.272, 4.198, 9.702], [-2.915, 1.686, 9.66], [-4.376, 4.198, 9.672], [-4.374, -0.836, 9.685], [-11.619, -3.368, 9.653], [-1.452, 4.187, 9.645], [-2.909, 6.71, 9.642], [-10.178, -2.551, 11.075], [-11.606, -0.035, 11.056], [-7.3, -2.507, 11.12], [-8.751, -0.006, 11.098], [-10.194, 2.498, 11.08], [-5.823, 0.02, 11.164], [-7.294, 2.533, 11.141], [-2.885, 0.031, 11.101], [-4.356, 2.546, 11.138], [-5.816, 5.056, 11.146], [-1.417, 7.52, 11.05], [-1.415, 2.509, 11.079], [-2.878, 5.049, 11.085], [-10.213, -0.936, 12.466], [-11.619, 1.564, 12.448], [-7.368, -0.828, 12.522], [-8.828, 1.66, 12.481], [-8.798, -3.415, 12.476], [-5.788, 1.732, 12.52], [-7.33, 4.226, 12.535], [-2.795, 1.764, 12.386], [-4.247, 4.289, 12.422], [-4.241, -0.767, 12.448], [-11.583, -3.464, 12.428], [-1.384, 4.205, 12.338], [-2.812, 6.766, 12.321], [-2.668, 3.996, 13.93], [-1.337, 1.804, 13.998], [-1.434, 7.139, 13.9], [-5.314, 3.402, 13.893], [-3.97, 1.01, 13.824], [-4.028, 6.215, 13.821], [-7.772, 2.726, 14.016], [-6.484, 0.445, 14.074], [-5.175, -1.805, 13.966], [-10.343, 2.439, 13.906], [-8.975, 0.002, 13.923], [-7.625, -2.44, 13.965], [-0.052, 4.773, 13.884], [-10.279, -2.671, 13.896], [-2.058, 5.448, 16.15], [-0.691, 3.124, 16.186], [0.663, 0.798, 16.196], [-4.658, 4.872, 16.189], [-3.33, 2.55, 16.193], [-1.969, 0.227, 16.158], [-7.229, 4.32, 16.244], [-5.879, 1.987, 16.246], [-4.529, -0.352, 16.215], [-9.828, 3.809, 16.216], [-8.488, 1.451, 16.25], [-7.135, -0.899, 16.259], [-11.08, 0.974, 16.185], [-9.725, -1.379, 16.199], [-2.678, 3.999, 18.465], [-1.328, 1.662, 18.465], [-1.432, 6.875, 18.465], [-5.272, 3.46, 18.465], [-3.923, 1.123, 18.465], [-4.027, 6.336, 18.465], [-7.867, 2.92, 18.465], [-6.518, 0.584, 18.465], [-5.168, -1.753, 18.465], [-10.461, 2.381, 18.465], [-9.112, 0.044, 18.465], [-7.763, -2.293, 18.465], [-0.083, 4.538, 18.465], [-10.358, -2.832, 18.465], [-2.055, 5.437, 20.688], [-0.706, 3.1, 20.688], [0.644, 0.763, 20.688], [-4.649, 4.898, 20.688], [-3.3, 2.561, 20.688], [-1.951, 0.224, 20.688], [-7.244, 4.358, 20.688], [-5.895, 2.022, 20.688], [-4.546, -0.315, 20.688], [-9.839, 3.819, 20.688], [-8.489, 1.482, 20.688], [-7.14, -0.855, 20.688], [-11.084, 0.943, 20.688], [-9.735, -1.394, 20.688]]}, "work_of_adhesion_is_capped": "The calculated work to part is larger than the metal's own work of cohesion, so the work of adhesion is the latter. The work to part is the interface's, and a margin of under about 0.1 J/m² doesn't settle which would break first.", "notes_on_the_results": {"warnings": ["The ceramic's top, from which the height is taken, is at its highest C, and 0.31 Å above the bare face's. Of the atoms in its outer 1 Å, 12 of 13 C have risen by 0.11 to 0.31 Å. The rest have kept their heights within 0.1 Å."]}, "run_times": ["search of a film's placings with PET-MAD (134 atoms): 137 s on 16 vCPUs (AMD EPYC).", "r²SCAN+rVV10 relaxation of a slab, 6 runs (56 to 134 atoms): 25 to 1,048 s each on 16 vCPUs (AMD EPYC, Intel Xeon)."]}